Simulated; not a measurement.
{"formula": "Sr2Sn", "space_group": "Pnma", "property": "point defect", "of": {"defect": "Y on Sr's site", "site": ["Sr", "4c", 0.1544, 0.25, 0.5745]}, "method": {"name": "HSE06 supercell at one k-point, with the atoms held where r²SCAN left them after a search in PBEsol, and corrected for its size", "program": "VASP 6.6.1, with our DFT code for the band gap and the permittivities, and pydefect 0.10.1 for the correction"}, "notes": ["Only the nearest neighbours are listed, so longer bonds may be left out.", "A shallow level's depth isn't the hybrid's own, since the model takes its mass and permittivity from the study in r²SCAN."], "caution": "Some of these results are doubtful; see the notes after them.", "structure": {"cell": {"a": 8.462, "b": 5.377, "c": 10.102}, "sites": [["Sr", "4c", 0.0205, 0.25, 0.1793], ["Sr", "4c", 0.1544, 0.25, 0.5745], ["Sn", "4c", 0.2518, 0.25, 0.8941]], "relaxed_in": "r²SCAN", "starting_structure": "a measured one from the Crystallography Open Database"}, "values": {"host_band_gap_eV": 0.59, "stable_charges": [1, 0], "transition_levels": [{"charges": "+1/0", "above_valence_band_eV": 0.59, "below_conduction_band_eV": 0.0, "kind": "shallow donor"}]}, "ground_state": {"method": "r²SCAN", "program": "our DFT code", "energy_above_hull_meV_per_atom": 0, "magnetic_order": "none"}, "notes_on_the_results": {"notes": ["Charges from +1 to −1 were calculated, in a supercell of 48 atoms whose images lie 13.2 Å apart. There, at one mean-value k-point, away from Γ, VASP relaxed eleven defect structures with PBEsol, and then, with r²SCAN, the best at each charge that the defect held. A relaxation stops, often at its first step in the second functional, once it is predicted to gain under 4 meV more in the first or 8 meV in the second, and that gain is counted. One that runs out of steps may have up to 50 meV left. The size correction (after Kumagai and Oba) uses a static permittivity of 21 to 25 by axis, from our DFT code's perturbation theory with r²SCAN. That functional gives this crystal a direct gap of only 0.52 eV, so the permittivity is a rough one, from a coarse k-mesh that avoids the points of high symmetry. Of two sites it is on the one that is lowest at a charge of +1, by 0.60 eV in PBEsol. Its other charges were started only there, and on another site its levels may differ.", "VASP then ran HSE06 on two of the defect's structures and on the perfect cell, with the atoms held. Those are the states that were stable in r²SCAN or might become so, and the hybrid hasn't tested any other charge. The valence-band top is the perfect cell's highest level, moved by r²SCAN's step from its k-point to the true top, and the gap of 0.6 eV is HSE06's by our DFT code. These values leave out spin–orbit coupling, which narrows the ground state's gap by 0.02 eV.", "As the Fermi level rises through the gap, the defect's charge goes from +1 to 0. (+1/0) is shallow: no deeper state of its electron was found, and a hydrogen-like model with a calculated band mass of 0.26 free-electron masses binds it by under 0.01 eV. No negative state was found to be stable in the gap.", "Counting from the valence-band top, the study from r²SCAN's energies, in the same gap, has (+1/0) shallow, under 0.01 eV from the conduction-band bottom by a hydrogen-like model.", "At a charge of +1, it has 4 Sn at 3.15 Å and 7 Sr at 3.89 to 4.05 Å, where Sr had 4 Sn at 3.33 to 3.42 Å and 7 Sr at 3.95 to 4.04 Å.", "At a charge of −1 the extra electrons spread widely from each of the search's usual starting structures that settled in PBEsol, whose conduction band lies too low. So four distorted starting structures were relaxed again at a k-point where that band lies 0.22 eV higher. None gave a settled structure with those electrons localised in the gap. A DX centre isn't ruled out.", "The remaining notes are on the crystal's structure and ground state.", "Learned potentials relaxed some other structures of this formula and put them higher, and DFT didn't calculate them, so one may still be lower.", "At its size, the gap in r²SCAN is typically 20 to 40% too narrow, by our tests, and can be under half the real one."], "on_the_method": {"known_error": "Twenty donors' levels were 0.13 eV from measured ones on average, but the eight deeper than 0.1 eV were 0.3 off and the worst 1.2."}}, "run_times": {"this_property": ["Our DFT code, r²SCAN single point, 2 runs (12 atoms): 14 s (24 k-points) and 25 s (90 k-points) on 4 vCPUs (Intel Xeon).", "Our DFT code, HSE06 single point with band energies (12 atoms, 32 k-points, bands at 2 k-points): 91 s on 32 vCPUs (AMD EPYC).", "Our DFT code, r²SCAN single point with band energies (12 atoms, 54 k-points, bands at 4 k-points): 20 s on 4 vCPUs (Intel Xeon).", "Our DFT code, r²SCAN DFPT permittivity and Born charges with their ground state (12 atoms, 24 k-points): 2.7 min on 16 vCPUs (AMD EPYC).", "Our DFT code, r²SCAN DFPT Γ-point phonons with their ground state (12 atoms, 24 k-points): 6.1 min on 16 vCPUs (AMD EPYC).", "pydefect, finite-size charge corrections, 11 runs: 2 to 3 s each on 4 vCPUs, summing to 25 s.", "Its runs, timed or not, include those on the perfect crystal, and the semilocal search for the defect's structures."]}}